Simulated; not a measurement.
{"title": "A matched pair for the selective deposition of Ru: Ru(tmm)(CO)₃, with no inhibitor, on Ru(0001) and on methylated SiO₂", "precursor": "Ru(tmm)(CO)₃ [tricarbonyl(trimethylenemethane)ruthenium]", "co-reactant": "H₂ [hydrogen]", "series": ["Selective deposition: each precursor, with no inhibitor, on two surfaces. The first is bare Ru(0001), and the second is amorphous SiO₂ with 4.1 Si–CH₃ per nm²", "Selective deposition: Ru(tmm)(CO)₃ [tricarbonyl(trimethylenemethane)ruthenium], with no inhibitor, on two surfaces. The first is bare Ru(0001), and the second is each member in turn"], "method": "Plane-wave PAW DFT, on periodic slabs. Learned potentials quenched any glass and proposed the poses and paths, and r²SCAN+rVV10 refined the lowest, so it gives the structures, bond lengths and charges. The other functionals' energies are single points on those structures, with hybrids only where the slab has a gap. A lower pose or path may exist, and only a few sorts of first reaction were searched.", "known_errors": "Such calculations failed our test of whether they predict a measured selectivity. A kinetic rule, which we fixed beforehand, turned their energies into a call of growth on one surface, on the other, or with no selectivity. It was right for 22 of 50 published cases (44%), where always saying “no selectivity” is right for 25. Of the 25 selective cases it got 6 and had 3 backwards, and it called 9 of the other 25 selective. Where all the functionals agreed it was right for 19 of 38. On 24 further cases it got 11, as does that same guess. This tests the slabs, the energies and that rule together, and says nothing of any one energy's accuracy. The simpler comparisons of rates that are given here weren't tested themselves, and neither they nor the methods' agreement should be read as a forecast of whether or where a film grows. Each surface is one small, ideal patch, which is taken to stay as it is. A rate is that of the most reactive site that was found, however scarce, so a face with few such sites can seem as reactive as one with many. Steps, grain boundaries, dirt, later reactions, the precursor's decomposition in the gas and the growth of nuclei are left out, so a ratio of first steps' rates isn't a film's selectivity. This method's transition states missed our check against measurements: r²SCAN+rVV10 put 18 of 19, mostly of small molecules on silicon and metals, lower against the gas than experiments do, and was off by 0.38 eV on average (76% of their mean size, or 3.7 decades in a rate at 250 °C), and rev-vdW-DF2 by 0.30 eV (59%). A second check judged r²SCAN+rVV10's mean errors by pass marks that we fixed beforehand. Its measurements are mostly of small molecules, and its desorptions mostly of weakly bound ones, near 200 K. The 55 free-energy barriers to desorption from metals were 22% off, mostly too high, which passes, but is no better than guessing one value for all (rev-vdW-DF2 was 30% off, mostly too low, and misses). Without Au and Ag r²SCAN+rVV10's error is 32%, which would miss. The 31 on bare oxides and graphite were 18% off, which passes (rev-vdW-DF2 was 29% off, and misses). The 20 prefactors of desorption were 1.5 decades off, mostly too high, which only just passes, but is no better than guessing one value for all. The 16 free-energy barriers to a first reaction on metals were 26% off, mostly too low, which misses (rev-vdW-DF2 was 26% off, mostly too low, and misses). The 14 free-energy barriers to a layer's decomposition on metals were 51% off, mostly too high, which misses, and is no better than guessing one value for all (rev-vdW-DF2 was 50% off, and misses). The worst was four times too high, in a perfect layer that left its fragments no free site, and 3 more layers gave no value. The 10 chances that a precursor reacts at a collision were 4.2 decades off, too high in 8, which misses, and is no better than guessing one value for all (rev-vdW-DF2 was 4.0 decades off, too high in 8, and misses). About half of those references are our estimates from the dose that saturates a face, whereas the calculation is for its best site. The 12 chances that H₂ or CH₄ reacts at a collision with a metal were 1.6 decades off, too high in 12, which passes (rev-vdW-DF2 was 1.0 decades off, too high in 10, and passes). The 43 full layers' densities were 27% off, which misses. On metals the outcome was right for 42 of 43 molecules that react on heating, and 18 of 27 that leave whole, which misses. Another 5 of its slowest cases hadn't ended. No rate was checked for a precursor of Mo, Ru or Hf, on a native oxide, or for any precursor on a layer. The methylated SiO₂ slab may not be in its lowest form. ", "definitions": "Energies are electronic ones, in eV, with no zero-point term. A binding energy, a top and a reaction energy count from the surface and the molecule apart, and are negative where they lie lower. A reaction's top is its highest saddle, or what stands in for one, and its products may lie higher still. Its barrier is that top above the whole molecule's bound state, as it's given. No barrier was searched between that state and the gas or a path's start, so the desorption barrier is taken as the binding's size. A reaction's values are those of the site where its path was followed, and its product may lie lower at another. A table of the fastest reaction's rates takes each method's own fastest at each temperature. A star marks what is bound to the surface, and ·H a molecule or ligand that has taken up a hydrogen.", "rates": {"about": "Rates are by transition-state theory, from each named method's energies on r²SCAN+rVV10's structures, with a value for each temperature. The spread is the range of the methods' logarithms. rev-vdW-DF2 and optB88-vdW are close kin, so their agreement shows little. Gases are ideal, with their translation, rigid rotation, symmetry number and spin. Calculated vibrations are r²SCAN+rVV10's harmonic ones, of the whole molecule and of the surface's light atoms that it engages. A small imaginary one counts as real, and any under 50 cm⁻¹ is raised to that. Estimated vibrations come from a rule of ours, which turns a gas's rigid motions into soft vibrations and is fitted to calculated ones, so their prefactors are only typical ones. On 919 calculated states, most of them outside that fit, it misses the free energy's thermal part by 12% on average (about 13-fold in a rate at 280 °C), and by far more with bulky ligands, so it's shifted to match a like calculated state where there is one. Every site is taken to cover 0.2 nm², to match the calculated one, to ignore its neighbours and to trap each molecule that strikes it while it's empty. Desorption follows from that by detailed balance. “At once” marks a constant over kT/h, about 10¹³ s⁻¹, where this theory fails and no spread is given. A reaction's rate is how fast an unreacted site is converted for good, if that were its only reaction. A product can fall back until its by-product leaves, or until a further step uses it up, which is assumed to take a second. Only the time that a site spends unreacted is counted, so a rate can exceed that step's. An H atom that splits off an arriving molecule on a metal is assumed not to return. The rate includes the wait for a molecule, so it can't exceed the collisions, and methods that all reach that limit may still differ on the barrier. Tunnelling, other conformers and a weakly bound molecule's free gliding are left out, so the spread isn't the whole error. These are single steps on an ideal face, and not rates of growth.", "celsius": [150, 250, 350], "pressures_Pa": {"precursor": 10, "co-reactant": 100}}, "surfaces": {"Ru(0001)": {"is": "bare Ru(0001)", "work_function_eV": {"r²SCAN+rVV10": 5.15}}, "methylated SiO₂": {"is": "amorphous SiO₂ with 4.1 Si–CH₃ per nm²", "note": "This is one patch of 1.5 nm² of one glass, whose sites differ from each other and from other patches'. It has strained small rings, and hollows about 5 Å deep. Its CH₃ are crowded, so taking one off can also release strain.", "slab's_band_edges_from_the_vacuum_eV": {"r²SCAN+rVV10": {"highest_filled": -7.25, "lowest_empty": -1.11}, "HSE06-D3(BJ)": {"highest_filled": -7.93, "lowest_empty": -0.94}}}}, "precursor_on_the_clean_surfaces": {"Ru(0001)": {"cell": "1.01 nm², 64 atoms before the gas, 3×3 k-points and 540 eV", "doubts": ["Some of these results are doubtful; see the notes after them."], "whole_molecule": {"held_by": "10 bonds between its C and the face's Ru, 3 bonds between its Ru and the face's Ru and 1 bond between its O and the face's Ru", "shortest_distances_Å": {"its C to the face's Ru": 2.0, "its Ru to the face's Ru": 2.66, "its O to the face's Ru": 2.19}, "its_most_stretched_bond": "Ru–C, by 61%", "bader_charge_of_the_bound_molecule_e": -1.39, "binding_energy_eV": {"r²SCAN+rVV10": -4.17, "rev-vdW-DF2": -3.54, "optB88-vdW": -3.2, "spread": "0.97 eV (23%)"}, "vibrations": "calculated", "desorption": {"log10_prefactor_per_second_at_250_C": 18.9, "log10_rate_constant_per_second": {"r²SCAN+rVV10": [-32.3, -22.5, -15.8], "rev-vdW-DF2": [-24.7, -16.3, -10.7], "optB88-vdW": [-20.7, -13.1, -8.0], "spread": [11.6, 9.4, 7.8]}}}, "fastest_reaction_by_r²SCAN+rVV10_at_250_C": {"equation": "Ru(tmm)(CO)₃ → C₇H₅O₃Ru* + H*, by C–H scission", "doubts": ["Its top is the highest structure on the lowest way through all that DFT's search calculated, and may be no true saddle.", "Some of these results are doubtful; see the notes after them."], "sort": "scission of one of its C–H bonds", "lengths_at_its_top_Å": {"C–H, parting": 1.57}, "bader_charge_of_the_gas's_atoms_at_its_end_e": -1.74, "barrier_eV": {"r²SCAN+rVV10": 0.26, "rev-vdW-DF2": 0.26, "optB88-vdW": 0.31, "spread": "0.05 eV (19%)"}, "top_eV": {"r²SCAN+rVV10": -3.91, "rev-vdW-DF2": -3.27, "optB88-vdW": -2.89, "spread": "1.02 eV (26%)"}, "reaction_energy_eV": {"r²SCAN+rVV10": -4.55, "rev-vdW-DF2": -3.88, "optB88-vdW": -3.49, "spread": "1.06 eV (23%)"}, "vibrations": "calculated", "log10_prefactor_per_second_at_250_C": 13.1, "notes_on_the_results": {"doubts": ["An approximate top stands in for its transition state, so its rate is rough."]}}, "log10_rate_of_the_fastest_reaction_per_site_per_second": {"r²SCAN+rVV10": [4.2, 4.2, 4.1], "rev-vdW-DF2": [4.2, 4.2, 4.1], "optB88-vdW": [4.2, 4.2, 4.1], "spread": [0.0, 0.0, 0.0]}, "other_reactions": [{"equation": "Ru(tmm)(CO)₃ → Ru(tmm)(CO)₂* + CO*", "doubts": ["Some of these results are doubtful; see the notes after them."], "r²SCAN+rVV10": {"top_eV": -3.94, "reaction_energy_eV": -4.26}, "notes_on_the_results": {"doubts": ["At 250 °C its product mostly falls back.", "Its top has no imaginary vibration among the atoms that were moved, so it's very flat, or needs more of the face to move.", "Its reaction energy is that of a lower form of the product, to which no way was calculated."]}}], "notes_on_the_results": {"doubts": ["The bound molecule has a bond far longer than in the gas (Ru–C, by 61%), so it's only loosely called whole. Its binding, and the barriers that count from it, are those of a molecule that has already opened or partly come apart."]}}, "methylated SiO₂": {"cell": "1.45 nm², 113 atoms before the gas, 1×1 k-points and 540 eV", "whole_molecule": {"held_by": "no bond or hydrogen bond, going by distances", "shortest_distances_Å": {"its H to the face's Si": 3.1}, "bader_charge_of_the_bound_molecule_e": -0.01, "binding_energy_eV": {"r²SCAN+rVV10": -0.54, "rev-vdW-DF2": -0.48, "optB88-vdW": -0.71, "HSE06-D3(BJ)": -0.63, "ωB97M-V": -0.58, "spread": "0.23 eV (43%)"}, "vibrations": "calculated", "desorption": {"log10_prefactor_per_second_at_250_C": 16.8, "log10_rate_constant_per_second": {"r²SCAN+rVV10": [11.7, 12.7, "at once"], "rev-vdW-DF2": [12.4, "at once", "at once"], "optB88-vdW": [9.6, 11.0, 11.9], "HSE06-D3(BJ)": [10.6, 11.8, 12.6], "ωB97M-V": [11.2, 12.3, 13.0], "spread": [2.8, null, null]}}}, "fastest_reaction_by_r²SCAN+rVV10_at_250_C": {"equation": "Ru(tmm)(CO)₃ → Ru(tmm)(CO)₂* + CO", "doubts": ["Some of these results are doubtful; see the notes after them."], "sort": "loss of its CO to the gas", "lengths_at_its_top_Å": {"Ru–C, parting": 5.94, "Ru–O, forming": 3.13}, "barrier_eV": {"r²SCAN+rVV10": 1.92, "rev-vdW-DF2": 1.85, "optB88-vdW": 1.76, "HSE06-D3(BJ)": 1.81, "ωB97M-V": 1.63, "spread": "0.29 eV (15%)"}, "top_eV": {"r²SCAN+rVV10": 1.38, "rev-vdW-DF2": 1.37, "optB88-vdW": 1.04, "HSE06-D3(BJ)": 1.18, "ωB97M-V": 1.05, "spread": "0.34 eV (25%)"}, "reaction_energy_with_the_by_product_in_the_gas_eV": {"r²SCAN+rVV10": 1.16, "rev-vdW-DF2": 1.21, "optB88-vdW": 0.97, "HSE06-D3(BJ)": 1.06, "ωB97M-V": 0.83, "spread": "0.38 eV (33%)"}, "desorption_barrier_of_the_by_product_eV": {"r²SCAN+rVV10": 0.21, "rev-vdW-DF2": 0.21, "optB88-vdW": 0.31, "HSE06-D3(BJ)": 0.26, "ωB97M-V": 0.23, "spread": "0.10 eV (48%)"}, "vibrations": "calculated", "log10_prefactor_per_second_at_250_C": 14.8, "notes_on_the_results": {"doubts": ["Its saddle is very loose, or another motion's."]}}, "log10_rate_of_the_fastest_reaction_per_site_per_second": {"r²SCAN+rVV10": [-15.2, -12.0, -9.7], "rev-vdW-DF2": [-15.2, -11.9, -9.7], "optB88-vdW": [-11.3, -8.8, -7.0], "HSE06-D3(BJ)": [-12.9, -10.1, -8.1], "ωB97M-V": [-11.4, -8.9, -7.1], "spread": [3.9, 3.2, 2.7]}, "other_reactions": [{"equation": "Ru(tmm)(CO)₃ → RuC₇H₆O₃(CH₃)*, with what it took from the face in brackets", "doubts": ["Some of these results are doubtful; see the notes after them."], "r²SCAN+rVV10": {"top_eV": 2.99, "reaction_energy_eV": 0.06}, "notes_on_the_results": {"doubts": ["Its saddle is very loose, or another motion's."]}}]}}, "co_reactant_on_the_clean_surface": {"Ru(0001)": {"cell": "1.01 nm², 64 atoms before the gas, 3×3 k-points and 510 eV", "doubts": ["Some of these results are doubtful; see the notes after them."], "whole_molecule": {"held_by": "2 bonds between its H and the face's Ru", "shortest_distances_Å": {"its H to the face's Ru": 1.7}, "its_most_stretched_bond": "H–H, by 28%", "bader_charge_of_the_bound_molecule_e": -0.07, "binding_energy_eV": {"r²SCAN+rVV10": -0.68, "rev-vdW-DF2": -0.51, "optB88-vdW": -0.43, "spread": "0.25 eV (37%)"}, "vibrations": "calculated", "desorption": {"log10_prefactor_per_second_at_250_C": 14.7, "log10_rate_constant_per_second": {"r²SCAN+rVV10": [7.1, 8.5, 9.5], "rev-vdW-DF2": [9.1, 10.2, 10.9], "optB88-vdW": [10.1, 11.0, 11.6], "spread": [3.0, 2.5, 2.1]}}}, "fastest_reaction_by_r²SCAN+rVV10_at_250_C": {"equation": "H₂ → H* + H*", "doubts": ["Some of these results are doubtful; see the notes after them."], "sort": "scission of its H–H bond", "lengths_at_its_top_Å": {"H–H, parting": 1.17}, "bader_charge_of_the_gas's_atoms_at_its_end_e": -0.56, "barrier_eV": {"r²SCAN+rVV10": 0.02, "rev-vdW-DF2": 0.03, "optB88-vdW": 0.04, "spread": "0.02 eV"}, "top_eV": {"r²SCAN+rVV10": -0.66, "rev-vdW-DF2": -0.48, "optB88-vdW": -0.38, "spread": "0.28 eV (42%)"}, "reaction_energy_eV": {"r²SCAN+rVV10": -1.38, "rev-vdW-DF2": -1.17, "optB88-vdW": -1.04, "spread": "0.34 eV (25%)"}, "vibrations": "calculated", "notes_on_the_results": {"doubts": ["By r²SCAN+rVV10 at 250 °C its H could return within a second, so its rate holds only if that H is carried off."]}}, "log10_rate_of_the_fastest_reaction_per_site_per_second": {"r²SCAN+rVV10": [6.3, 6.2, 6.2], "rev-vdW-DF2": [6.3, 6.2, 6.2], "optB88-vdW": [6.3, 6.2, 6.2], "spread": [0.0, 0.0, 0.0]}, "notes_on_the_results": {"doubts": ["The bound molecule has a bond far longer than in the gas (H–H, by 28%), so it's only loosely called whole."]}}}, "comparison": {"about": "These are calculated steps on ideal slabs, and no forecast of whether or where a film grows, even where the methods agree. A rule that we built on such steps called 22 of 50 published cases of selective deposition rightly (44%), where always saying “no selectivity” gets 25. What follows comes from the same states as the rates above. The precursor's uptake is how often an empty site gains it for at least a second. Where the bound molecule stays that long, every collision is assumed to count, less any that a calculated saddle before that state turns back. Otherwise it's the collisions times the chance of its likeliest reaction that leaves its central atom there. It has a range where a product can fall back or carry that atom off, or where the whole molecule, if it ignored its neighbours, would fill most sites but leaves within a second, as the further step that uses that state up takes a second or no time. Where r²SCAN+rVV10 has a by-product leave within that second, its calculated exit is the further step, and gives no range.", "log10_of_the_precursor's_uptake_on_Ru(0001)_over_that_on_methylated SiO₂": {"r²SCAN+rVV10": [19.5, 16.2, 13.9], "rev-vdW-DF2": [19.4, 16.1, 13.8], "optB88-vdW": [15.5, 12.9, 11.2], "spread": [4.0, 3.3, 2.7]}, "at_250_C": "By r²SCAN+rVV10, on Ru(0001) the precursor binds by 4.2 eV and stays, and is assumed to be taken up at every collision, which is an upper limit, as any barrier on its way in is left out. On Ru(0001) its bound state already has a bond far longer than in the gas, and so is partly reacted. On methylated SiO₂ the precursor is taken up by reacting (Ru(tmm)(CO)₃ → Ru(tmm)(CO)₂* + CO), at under 10^-10 s⁻¹. On methylated SiO₂ that reaction may have an easier way than the one that is given, so the rate may be too low. Its calculated uptake is at least tenfold faster on Ru(0001) by all 3 methods."}}